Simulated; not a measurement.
{"formula": "Ta4GeC2As", "space_group": "P-6m2", "property": "optical response and colour of a metal", "method": {"name": "r²SCAN", "program": "dft", "known_error": "In our tests on 21 metals, its reflectance near 633 nm missed the measured one by 4 percentage points in the median, but by 19 to 28 in copper, TiN and AuAl₂, and in an earlier test by 38 in VN."}, "notes": ["The spectrum is that of independent particles, without local fields or spin–orbit coupling. The free electrons' damping isn't calculated, but taken as 0.1 eV. The transitions between bands are smeared by 0.1 eV, and their lifetimes, which would smooth peaks and dips, are left out.", "A reflectance is a flat surface's at normal incidence, and the colour is that of its mirror reflection in daylight. They and ε are means over polarisations. The film is free-standing and has that mean ε, and the sunlight is AM1.5G. The sphere is far smaller than the wavelength, and a value for a range is a mean over photon energy.", "The lowest plasmon is taken as the first energy at which ε₁ rises through zero with an ε₂ under 2, or under 5 if that zero is sharp. The strongest peak of energy loss can lie far higher. Over 8 eV ε₁ often grazes zero, so the plasmon can be many eV wide, and another zero could have counted. Its energy hasn't been tested against measurement."], "structure": {"cell": {"a": 3.307, "c": 11.968}, "sites": [["Ta", "2g", 0, 0, 0.3462], ["Ta", "2h", "1/3", "2/3", 0.1576], ["Ge", "1a", 0, 0, 0], ["C", "2i", "2/3", "1/3", 0.2514], ["As", "1d", "1/3", "2/3", 0.5]], "relaxed_in": "r²SCAN", "starting_structure": "a calculated one from the Open Quantum Materials Database"}, "values": {"unscreened_plasma_energy_of_free_electrons_eV": 4.29, "least_unscreened_plasma_energy_over_polarisations_eV": 4.15, "polarisation_of_plasmon_and_onset": "none, as they are those of the mean ε", "lowest_plasmon_eV": 22.08, "interband_onset_eV": null, "reflectance_percent": {"450 nm": 49, "550 nm": 52, "633 nm": 60, "650 nm": 60}, "permittivity_at_633_nm": {"ε1": -2.5, "ε2": 28}, "interband_ε2": {"0.5 eV": 46, "0.75 eV": 28, "1 eV": 30, "1.25 eV": 37, "1.5 eV": 32, "2 eV": 26, "3 eV": 16, "5 eV": 11}, "plasmonic_quality_−ε1/ε2_at_633_nm": 0.09, "colour_CIELAB": {"L*": 78, "a*": 6, "b*": 5, "C*": 7}, "sunlight_absorbed_by_an_opaque_piece_percent": 43, "daylight_through_a_10_nm_film_percent": 24, "width_of_hyperbolic_range_eV": 0.0, "absorption_of_a_small_sphere_in_water_um2_per_um3": {"400 to 700 nm": 13, "700 to 1350 nm": 4.0}, "mean_interband_ε2_from_800_to_2500_nm": 33}, "ground_state": {"method": "r²SCAN", "program": "dft", "energy_above_hull_meV_per_atom": 5, "magnetic_order": "none"}, "notes_on_the_results": {"notes": ["The free electrons' plasma energy is 4.29 eV (4.1 across c and 4.6 along c). The mean ε₁ first rises through zero at 0.80 eV, but with an ε₂ of 30 that is too damped to count as a plasmon. The lowest zero that is sharp, or has little loss, is the plasmon at 22.08 eV.", "Up to 8 eV, the mean ε₂ of the transitions between bands has local peaks of 37 at 1.3 eV and 17 at 4.0 eV. It is already over 1 at 0.3 eV, the lowest energy that is looked at, so no onset is given. A clear window, in which it stays under 1 just above the plasmon, is looked for only where the plasmon lies under 5 eV.", "At 633 nm, depending on the polarisation, it reflects 58% across c and 64% along c, a contrast of 6 points.", "The absorption of a small sphere of it in water has no strong, clear peak between 0.5 and 5 eV, but rises to 45 μm² per μm³ by 5 eV. The sphere's plasmon needs ε₁ near −3.5 and a small ε₂.", "From 2.17 eV to 2.94 eV, ε₁ is negative for one polarisation and positive for another, and that is the widest of several such stretches. But to count as hyperbolic it has to be larger in size than ε₂ in both, and no such range is 0.05 eV wide. Within that stretch it comes nearest at 2.39 eV, where ε is 4.5 + 14i across c and −5.3 + 17i along c."]}, "run_times": {"this_property": ["r²SCAN single point with independent-particle optics (8 atoms, 676 k-points, 102 bands, k·p interpolation between the k-points): 71 s on 4 vCPUs (AMD EPYC)."]}}